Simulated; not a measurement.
{"formula": "BaAl4Se7", "space_group": "Pc", "property": "relaxed structure and ground state", "method": {"name": "r²SCAN+rVV10", "program": "dft", "in_general": "The crystal is relaxed with density functional theory in a plane-wave PAW code, using r²SCAN+rVV10, with spin. That is r²SCAN, a meta-GGA functional, with the nonlocal rVV10 term for dispersion forces. DFT starts from a learned potential's guess (PET-MAD or PET-OMat) where that lies near the starting structure, and from the starting structure too where the guess goes far. A few collinear magnetic orders are tried wherever a moment survives, and the relaxation keeps the starting symmetry unless such an order lowers it. All this is at 0 K, for perfectly ordered crystals, without zero-point energy, spin–orbit coupling or a Hubbard U."}, "values": {"volume_Å3_per_atom": 26.17, "density_g_per_cm3": 4.22, "formation_energy_eV_per_atom": -1.286, "cohesive_energy_eV_per_atom": 4.3, "band_gap_eV": 2.89, "least_direct_gap_eV": 2.89, "magnetic_order": "none"}, "structure": {"cell": {"a": 7.652, "b": 6.523, "c": 14.704, "beta": 121.17}, "sites": [["Ba", "2a", 0, 0.1444, 0], ["Al", "2a", 0.0739, 0.3452, 0.3184], ["Al", "2a", 0.3296, 0.1345, 0.8209], ["Al", "2a", 0.559, 0.338, 0.3051], ["Al", "2a", 0.5652, 0.4882, 0.0445], ["Se", "2a", 0.0025, -0.0003, 0.2673], ["Se", "2a", 0.2393, 0.394, 0.5025], ["Se", "2a", 0.2402, 0.4791, 0.739], ["Se", "2a", 0.4703, 0.0125, 0.2253], ["Se", "2a", 0.5596, 0.1358, 0.0061], ["Se", "2a", 0.7481, 0.4745, 0.7401], ["Se", "2a", 0.7788, 0.3522, 0.4913]], "relaxed_in": "r²SCAN+rVV10", "starting_structure": "a measured one from the Crystallography Open Database", "before_relaxation": {"space_group": "Pc", "cell": {"a": 7.556, "b": 6.452, "c": 14.574, "beta": 121.23}, "sites": [["Ba", "2a", 0, 0.1407, 0], ["Al", "2a", 0.0733, 0.3463, 0.3164], ["Al", "2a", 0.3305, 0.1349, 0.8208], ["Al", "2a", 0.5577, 0.3379, 0.304], ["Al", "2a", 0.5623, 0.4901, 0.0431], ["Se", "2a", 0.0007, 0.0005, 0.2641], ["Se", "2a", 0.236, 0.3924, 0.5004], ["Se", "2a", 0.2373, 0.4784, 0.7371], ["Se", "2a", 0.472, 0.0114, 0.2268], ["Se", "2a", 0.5533, 0.1367, 0.0043], ["Se", "2a", 0.7458, 0.474, 0.7389], ["Se", "2a", 0.775, 0.353, 0.4914]]}}, "measured": ["Measured at 93 K: a = 7.556 Å, b = 6.452 Å, c = 14.574 Å and β = 121.23° (Mei et al., Dalton Transactions, 2011; COD 7015593). The relaxed volume is 3.4% larger. In the measured cell, the relaxed fractional coordinates put every atom within 0.04 Å of its measured place."], "notes_on_the_results": {"notes": ["Relaxed BaAl₄Se₇: space group Pc, 24 atoms in the primitive cell, 26.17 Å³ per atom, 4.22 g/cm³", "Neighbours: Ba has 12 Se at 3.42 to 4.24 Å [BaSe₁₂ anticuboctahedron; 1 more Se at 5.06 Å]. Al1, Al2, Al3 and Al4 have 4 Se at 2.34 to 2.47 Å [AlSe₄ tetrahedron, angles 99 to 126°]. Se1, Se2, Se4 and Se5 have 2 Al at 2.34 to 2.37 Å (100 to 103° apart) and 2 Ba (1 at 3.42 to 3.56 and 1 at 3.95 to 4.24 Å). Se3 and Se6 have 3 Al at 2.42 to 2.47 Å and 1 Ba at 3.88 to 3.92 Å. Se7 has 2 Al at 2.36 and 2.39 Å (102° apart) and 2 Ba at 3.63 and 3.67 Å. The shortest Al–Al distance is 3.61 Å.", "Formation energy: −1.286 eV per atom, from bcc Ba (space group Im-3m), fcc Al (space group Fm-3m) and trigonal Se (space group P3_121).", "Magnetism: no moments survive from a start with parallel spins.", "Band gap (r²SCAN+rVV10): 2.89 eV, direct, at the zone-boundary point k = (0, 0.5, 0). Here k is in the reciprocal axes of the conventional cell."]}, "run_times": {"this_calculation": ["The learned potential PET-MAD, first guess at the structure, which DFT may not use (24 atoms): 9 s on 4 vCPUs (AMD EPYC).", "r²SCAN+rVV10 single point, 2 runs (24 atoms): 16 s (18 k-points, spin-polarised) and 22 s (64 k-points) on 16 vCPUs (AMD EPYC).", "r²SCAN+rVV10 relaxation (24 atoms, 18 k-points, 6 steps): 24 s on 16 vCPUs (AMD EPYC).", "r²SCAN+rVV10 single point with band energies, 2 runs (24 atoms, 18 k-points): 11 s (bands at 5 k-points) and 37 s (bands at 55 k-points) on 16 vCPUs (AMD EPYC).", "Together these used 30 vCPU-minutes."]}}